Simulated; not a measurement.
{"material": "amorphous Zr₄₈Ti₂₁Ga₁₆Al₁₅ oxide", "family": "optical oxide films and glasses", "design": {"base": "Zr", "second": "Ga", "second_percent": 16, "third": "Ti", "third_percent": 21, "fourth": "Al", "fourth_percent": 15}, "nominal_atomic_percent": {"Al": 5.27, "Ga": 5.62, "O": 64.85, "Ti": 7.38, "Zr": 16.87}, "method": "The learned potential PET-MAD-S 1.6 cooled 6 melts of about 100 atoms (starting temperature 3500 to 3900 K) at 78 to 86 K/ps, with its pressure corrected to DFT's, to 45% of their starting temperature, and then to 300 K in a few ps. r²SCAN+rVV10 then relaxed each glass's atoms and volume at 0 K. Springs kept the hot anions from pairing. So fast a quench leaves more disorder than a real glass has, and the composition may really crystallise or unmix. VASP then calculated the cells in r²SCAN+rVV10 at one k-point, without spin. A cell counts as relaxed if no force is over 0.15 eV/Å. A learned potential proposes how the ions follow a strain or a field, and directions in which it slides are pinned. That can leave one cell's modulus a fifth too high. The moduli are Voigt's averages, an upper bound. Neighbours are counted within 1.32 times the cation's usual distance to its three nearest anions, and their means are over the cations. The mean bond length averages each kind of bond's median. The formation energy is from the elements' crystals and molecules, whose runs had their own cutoff and k-meshes, with no correction. The electrons' responses are plain r²SCAN's. The spectrum is of independent electrons on a finer mesh, with the empty bands raised by HSE06's shift. Tauc's line is fitted where α is 30,000 to 200,000 per cm, and no gap is given where it ends well below the cells' lowest transitions. The index is at 633 nm, from ε∞ in a finite field, with that spectrum's dispersion.", "check_against_measurements": {"summary": "Against measurements on dense films and bulk glasses of oxides and oxynitrides, this method's mean error, and its root-mean-square error in a change, were: density 1% low and 5% (45 cases); Young's modulus 18% low and 21% (29 cases); index 1% high and 3% (34 cases); dielectric constant κ 3% low and 37% (76 cases); Tauc gap 13% low and 23% (31 cases, and 1 with no value). Over amorphous materials of all sorts, they were 1% high and 2% for 50 bond lengths, and 1% high and 13% for 53 coordination numbers. No formation energy or thermal conductivity was compared.", "properties": {"density": {"bar": "met", "least_change_taken_as_resolved": "12%"}, "Young's modulus": {"bar": "missed, with an error in a change of 21% (23% among films), against a bar of 11% and 64% for predicting no change", "least_change_taken_as_resolved": "26%"}, "refractive index": {"bar": "missed, with an error in a change of 4.1% among films, against a bar of 3.5% and 19% for predicting no change", "least_change_taken_as_resolved": "7%"}, "dielectric constant κ": {"bar": "missed, with an error in a change of 37% (45% among films), against a bar of 15% and 90% for predicting no change", "least_change_taken_as_resolved": "57%"}, "Tauc gap": {"bar": "missed, with an error in a change of 23%, against a bar of 9% and 39% for predicting no change", "least_change_taken_as_resolved": "26%"}, "mean bond length": {"bar": "missed, with an error in a change of 2.7% among films, against a bar of 2% and 22% for predicting no change", "least_change_taken_as_resolved": "4%"}, "mean coordination number": {"bar": "missed, with an error in a change of 13% (15% among films), against a bar of 10% and 69% for predicting no change", "least_change_taken_as_resolved": "17%"}}}, "known_limit": "In the comparison with measurements, five of nine films with much La or Zr had a calculated κ of 1.6 to 1.8 times the measured one, though two of LaLuO₃ had a third too little. So a rise in κ that comes from adding either may not be real.", "density_g_per_cm3": {"mean": 4.833, "standard_error": 0.049, "cells": 6}, "youngs_modulus_gpa": {"mean": 138.174, "standard_error": 5.451, "cells": 6}, "refractive_index": {"mean": 2.115, "standard_error": 0.015, "cells": 4}, "static_dielectric_constant": {"mean": 18.259, "standard_error": 0.741, "cells": 4}, "tauc_gap_ev": {"mean": 4.354, "standard_error": 0.023, "cells": 4}, "mean_coordination": {"mean": 5.745, "standard_error": 0.043, "cells": 6}, "mean_bond_length_angstrom": {"mean": 2.025, "standard_error": 0.005, "cells": 6}, "formation_energy_ev_per_atom": {"mean": -3.279, "standard_error": 0.017, "cells": 6}, "reuss_lower_bound_on_youngs_modulus_gpa": 130.154, "neighbours": {"Al": {"O": {"number": 4.75, "median_distance_angstrom": 1.82}}, "Ga": {"O": {"number": 4.824, "median_distance_angstrom": 1.906}}, "O": {"Al": {"number": 0.389, "median_distance_angstrom": 1.82}, "Ga": {"number": 0.419, "median_distance_angstrom": 1.906}, "Ti": {"number": 0.616, "median_distance_angstrom": 1.939}, "Zr": {"number": 1.691, "median_distance_angstrom": 2.134}}, "Ti": {"O": {"number": 5.477, "median_distance_angstrom": 1.939}}, "Zr": {"O": {"number": 6.48, "median_distance_angstrom": 2.134}}}, "spectrum": {"note": "Near and below the gap it includes the defect states that so fast a quench leaves.", "photon_energy_ev": [3.4, 3.9, 4.4, 4.9, 5.4, 5.9, 6.4, 6.9, 7.4], "epsilon_2": [0.0, 0.0, 0.013, 0.377, 1.253, 2.214, 3.064, 4.018, 4.821]}, "notes_on_the_results": {"remarks": ["HSE06's highest filled and lowest empty levels at Γ, which may be a defect's, lie 4.38, 4.19, 4.44, 4.24 eV apart in the cells. It puts the six levels on each side of the gap 1.23 eV further apart, on average, than r²SCAN does.", "Tauc's line is fitted to the cells' mean r²SCAN spectrum of independent electrons, raised by that much, where α is 30,000 to 200,000 cm⁻¹. α first reaches 10,000 cm⁻¹ at 4.65 eV and 100,000 cm⁻¹ at 5.30 eV.", "The cells' own indices are 2.116, 2.078, 2.150, 2.117, and those cells' mean density is 4.822 g/cm³."]}, "run_times": ["melt and quench on the learned potential PET-MAD-S 1.6 (with VASP's single points, to correct its pressure), 6 runs (97 to 102 atoms): 3,524 to 3,855 s each on 4 vCPUs (Intel Xeon).", "r²SCAN+rVV10 relaxation in VASP, 6 runs (97 to 102 atoms): 532 to 3,215 s each on 16 vCPUs (AMD EPYC, Intel Xeon).", "r²SCAN response to a field in VASP, 4 runs (97 to 102 atoms): 1,724 to 2,338 s each on 16 vCPUs (AMD EPYC).", "r²SCAN+rVV10 force constants in VASP, 4 runs (97 to 102 atoms): 930 to 1,787 s each on 16 vCPUs (AMD EPYC, Intel Xeon).", "r²SCAN+rVV10 elastic constants in VASP, 6 runs (97 to 102 atoms): 1,535 to 2,420 s each on 16 vCPUs (AMD EPYC, Intel Xeon).", "HSE06 levels in VASP, 4 runs (97 to 102 atoms): 256 to 331 s each on 16 vCPUs (AMD EPYC, Intel Xeon).", "r²SCAN optical spectrum in VASP, 4 runs (97 to 102 atoms): 785 to 1,110 s each on 16 vCPUs (AMD EPYC)."]}